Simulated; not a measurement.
{"formula": "KEuFe4P4", "space_group": "P4/mmm", "property": "Bader charges", "method": {"name": "r²SCAN, with Bader's analysis of the density", "program": "our DFT code", "known_error": "In our tests on over 100 crystals, our DFT code's and VASP's mean charges of an element differed by 0.01 e in the median, and by about 0.3 e at most, in perchlorates, where our DFT code's match a calculation with all the electrons."}, "notes": ["Sites are numbered by element in the order of the structure's list, and are given only where an element's atoms differ by 0.05 e or more.", "A Bader charge is not an oxidation state: in a salt it's usually smaller, and in an alloy it also counts how the atoms share the space.", "Our own script averages the atoms' charges, and gives any maximum of the density on a bond between two like atoms of a non-metal or metalloid to those atoms.", "Electrons between the atoms, as in an electride, count as an atom's unless the density has a maximum there.", "The remaining notes are on the crystal's structure and ground state.", "r²SCAN puts Eu's filled 4f levels too high, which narrows the gap of a compound of divalent Eu or closes it, and its volume can be 5% too small. r²SCAN puts the magnetic metals Cr, Fe and Co too low in energy beside many of their compounds, so one that has been made can seem unstable, most of all where that element is among its competing phases.", "In square sheets of Fe in tetrahedra, r²SCAN gives moments that are too large, and often a gap. Real crystals with such sheets are mostly metals, with smaller moments or, as in FeSe and LiFeAs, no magnetic order.", "r²SCAN can give a metal moments that are too large, or that the real one lacks, and can choose the wrong order."], "caution": "The crystal's structure or ground state is in some doubt; see the notes after the results.", "structure": {"cell": {"a": 3.843, "c": 12.144}, "sites": [["K", "1a", 0, 0, 0], ["Eu", "1d", 0.5, 0.5, 0.5], ["Fe", "4i", 0, 0.5, 0.2697], ["P", "2g", 0, 0, 0.371], ["P", "2h", 0.5, 0.5, 0.171]], "relaxed_in": "r²SCAN", "starting_structure": "a calculated one, made by putting other elements into a structure from the Materials Project or the Crystallography Open Database and relaxing it with the learned potential PET-OMat"}, "values": {"mean_charges_e": {"K": 0.8, "Eu": 1.43, "Fe": 0.5, "P": -1.06}, "charges_of_unlike_sites_e": {"P1": -1.15, "P2": -0.97}, "mean_basin_volumes_Å3": {"K": 20.4, "Eu": 18.6, "Fe": 11.8, "P": 23.2}}, "ground_state": {"method": "r²SCAN", "program": "our DFT code", "energy_above_hull_meV_per_atom": 6, "magnetic_order": "antiferromagnetic"}, "notes_on_the_results": {"notes": ["The remaining notes are on the crystal's structure and ground state.", "In its magnetic order, a distortion strains the crystal by up to 1.2% and shifts atoms by up to 0.01 Å, which is averaged out in the structure that is given."]}, "run_times": {"this_property": ["Our DFT code, r²SCAN single point with Bader charges (20 atoms, 400 k-points, spin-polarised): 5.6 min on 16 vCPUs (Intel Xeon)."]}}